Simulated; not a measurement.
{"formula": "CuNbN2", "space_group": "R-3m", "property": "infrared spectrum", "method": {"name": "r²SCAN, from the harmonic vibrations at Γ and the Born charges", "program": "dft", "known_error": "In our tests of r²SCAN on 200 measured infrared and Raman lines of 41 crystals, half of the frequencies were within 1.6% and nine in ten within 7%, soft ones worst, but no intensity was compared with a measurement."}, "notes": ["By symmetry, the optical modes are A1g + Eg, seen in Raman spectra alone; and 2A2u + 2Eu, seen in infrared spectra alone.", "Only a few kinds of bond are examined in naming a mode's motion, so it may also stretch others.", "The lines are at their harmonic, transverse frequencies. Stability away from Γ wasn't calculated. Intensities are areas, averaged over directions and for a mole of the formula as it's written. A relative one has the largest as 100, and is null where symmetry forbids the line. Brackets give the direction of the field that is absorbed. Only the main shares of the kinetic energy are given."], "caution": "The crystal's structure or ground state is in some doubt; see the notes after the results.", "structure": {"cell": {"a": 3.145, "c": 17.35}, "sites": [["Cu", "3a", 0, 0, 0], ["Nb", "3b", 0, 0, 0.5], ["N", "6c", 0, 0, 0.1058]], "relaxed_in": "r²SCAN", "starting_structure": "a calculated one from the Materials Cloud three-dimensional crystals database, as copied in the data set Massive Atomic Diversity"}, "values": {"infrared_active_lines": 4, "strongest_line_cm-1": 169, "its_intensity_km_per_mol": 6739, "total_intensity_km_per_mol": 9774, "highest_polar_longitudinal_frequency_cm-1": 685, "lines": [{"frequency_cm-1": 51, "symmetry": "Eu (⊥ c)", "relative_intensity": 30, "raman_active": false, "kinetic_energy": "Cu 48%, Nb 47%"}, {"frequency_cm-1": 169, "symmetry": "Eu (⊥ c)", "relative_intensity": 100, "raman_active": false, "kinetic_energy": "N 81%, Cu 17%", "motion": "bends CuN₂ groups"}, {"frequency_cm-1": 262, "symmetry": "A2u (∥ c)", "relative_intensity": 4, "raman_active": false, "kinetic_energy": "Cu 48%, Nb 48%"}, {"frequency_cm-1": 490, "symmetry": "Eg", "relative_intensity": null, "raman_active": true, "kinetic_energy": "N 100%", "motion": "turns CuN₂ groups"}, {"frequency_cm-1": 643, "symmetry": "A2u (∥ c)", "relative_intensity": 11, "raman_active": false, "kinetic_energy": "N 80%, Cu 18%", "motion": "stretches Cu–N antisymmetrically"}, {"frequency_cm-1": 777, "symmetry": "A1g", "relative_intensity": null, "raman_active": true, "kinetic_energy": "N 100%", "motion": "stretches Cu–N symmetrically"}]}, "ground_state": {"method": "r²SCAN", "program": "dft", "energy_above_hull_meV_per_atom": 137, "magnetic_order": "none"}, "notes_on_the_results": {"notes": ["The Born charges, as means over directions and each element's atoms, are 0.26 for Cu, 7.92 for Nb and −4.09 for N. A line's dipole needn't follow from the mean Born charges, since their principal values run from −0.16 to 0.48 for Cu, from 4.85 to 9.46 for Nb and from −4.97 to −2.34 for N.", "The remaining notes are on the crystal's structure and ground state.", "In r²SCAN, a gap as narrow as this crystal's is often half the real one, or less."]}, "run_times": {"this_property": ["r²SCAN DFPT Γ-point phonons, permittivity and Born charges with their ground state (4 atoms, 864 k-points, 4,000-point k-mesh for the density and further k-points of its own for the field's response): 25 s on 16 vCPUs (AMD EPYC).", "r²SCAN DFPT Γ-point phonons with their ground state (4 atoms, 3,200 k-points): 24 s on 16 vCPUs (AMD EPYC).", "Together these used 13 vCPU-minutes."]}}